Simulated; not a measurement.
{"formula": "V2PTe2", "space_group": "R-3m", "property": "magnetocrystalline anisotropy and orbital moments", "method": {"name": "r²SCAN with spin–orbit coupling, in the projected form, by second variation, summed by tetrahedra", "program": "dft", "known_error": "On 20 ferromagnetic metals in our tests, given their measured structures and orders, it had the measured easy direction for 16 and the anisotropy constant within a factor of two for 10, but another order can reverse its sign. r²SCAN has no unique form for spins that can tilt. On 60 random magnets with small cells, in the DFT code but with smearing, older PAW data and coarser k-meshes, the spin–orbit part in its multicollinear form, which we trust less, differed from the projected form's by a median of 21%, and had the other sign for 6. In the projected form, second variation came within 10% of self-consistent runs for 56 of the 58 of those that had both."}, "notes": ["The anisotropy is for 0 K, and includes the dipolar energy. We haven't tested the orbital moments against measurements.", "The remaining notes are on the crystal's structure and ground state.", "r²SCAN+rVV10 can give a metal moments that are too large, or that the real one lacks, and can choose the wrong order."], "caution": "The crystal's structure or ground state is in some doubt; see the notes after the results.", "values": {"anisotropy_constant_MJ_per_m3": 0.58, "anisotropy_energy_meV_per_magnetic_atom": 0.19, "easy_axis": "[0.14 0.28 1]", "hard_axis": "a", "direction_is_clear_of_the_k_point_error": true, "orbital_moments_μB": {"spins along [0.14 0.28 1]": {"V": -0.006}, "spins along [0.50 1 0]": {"V": -0.003}}}, "structure": {"cell": {"a": 3.598, "c": 28.517}, "sites": [["V", "6c", 0, 0, 0.3753], ["P", "3a", 0, 0, 0], ["Te", "6c", 0, 0, 0.2286]], "relaxed_in": "r²SCAN+rVV10", "starting_structure": "a calculated one from the Alexandria database"}, "ground_state": {"method": "r²SCAN+rVV10", "program": "dft", "energy_above_hull_meV_per_atom": 102, "magnetic_order": "antiferromagnetic", "kind_of_order_is_decided_in_this_method": false}, "notes_on_the_results": {"notes": ["In the calculated order, spins are opposed in 1/3 of the V–V pairs at 3.17 Å and in 2/3 at 3.60 Å. The real crystal's pattern can be another.", "Spin–orbit coupling is added to the collinear state by second variation. In r²SCAN the spin moments within atomic spheres are V ±1.35 μB.", "The easiest direction is [0.14 0.28 1]. Spins along [0.50 1 0] cost 0.193 meV per magnetic atom more, and along a, the hardest, 0.506. The barrier between the first two is K = 0.58 MJ/m³, to within about 0.05 from the k-points and how they are summed. The order has less symmetry than the crystal, and this is for the domain whose spins are reversed by the shortest step along [110] and kept by that along a.", "In meV per magnetic atom, the energy along [0.50 1 0] less that along [0.14 0.28 1] is made of +0.145 from spin–orbit coupling in second variation with smearing, +0.032 from removing the smearing and +0.016 from the dipolar fields between the atoms (without a sample's shape). Half the change in each element's spin–orbit energy is V −0.088, P −0.012, Te +0.229. That splits what two elements cause together equally between them, and would add up to the first part if second order were exact.", "Orbital moments are means over a site's atoms, projected on orthogonalised (Löwdin) atomic orbitals, in second variation, and positive where parallel to the atom's spin.", "The dipolar part is summed over the spin density of the run without spin–orbit coupling. It leaves out each atom's field on itself, taking an atom to be all the points that lie nearest to it. With touching spheres as the atoms, it would be +0.015 meV per magnetic atom, in place of +0.016.", "In its projected form, r²SCAN sees the spin density only along the direction that is being tested, so a tilt of the spins away from that direction has no exchange field.", "The finest k-mesh has 1,536 points. The directions' energies are summed on it by tetrahedra, which have no smearing but converge more slowly with the k-mesh. The density, the spin and orbital moments and the elements' shares have a Gaussian smearing of 0.1 eV. The PAW data and the cutoff, of 429 eV, are the defaults of the DFT code.", "The remaining notes are on the crystal's structure and ground state.", "The magnetic order is undecided, since the states that were compared may fill their orbitals differently.", "In its magnetic order, a distortion strains the crystal by up to 2.8%, which is averaged out in the structure that is given."]}, "run_times": {"this_property": ["r²SCAN single point (10 atoms, 192 k-points, spin-polarised): 13 s on 4 vCPUs (Intel Xeon).", "NumPy and SciPy, dipolar sum over the spin density: 2 s on 4 vCPUs (Intel Xeon).", "r²SCAN single point with force-theorem magnetic anisotropy, continued from the converged state (10 atoms, 192 k-points, 1,536-point k-mesh for the non-self-consistent bands, spin-polarised): 3.1 min on 4 vCPUs (Intel Xeon).", "Together these used 13 vCPU-minutes."]}}